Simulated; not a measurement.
{"formula": "Tl2Se", "space_group": "P-3m1", "property": "plasma frequency and Fermi velocity", "method": {"name": "r²SCAN+rVV10", "program": "The DFT code and BoltzTraP2 26.3.1", "known_error": "In our tests on 28 metals, its plasma frequencies missed the measured ones by 13% in the median and were mostly too high, most of all in the magnets Fe and FeSn, at 1.7 and 2.6 times the measured."}, "notes": ["BoltzTraP2 interpolated the bands from 1661 irreducible k-points. The sums over the Fermi surface are at 300 K, without spin–orbit coupling. The plasma frequency is Drude's, unscreened. All electrons are taken to have one mean free path λ, which isn't calculated. Correlations that make electrons heavier are left out."], "caution": "Some of these results are doubtful; see the notes after them.", "values": {"plasma_frequency_eV": 0.66, "rms_fermi_velocity_1e5_m_per_s": 3.84, "resistivity_times_mean_free_path_1e-16_ohm_m2": 485, "lowest_plasma_frequency_eV": 0.62, "highest_plasma_frequency_eV": 0.73, "resistivity_times_mean_free_path_along_best_axis_1e-16_ohm_m2": 376, "resistivity_times_mean_free_path_along_worst_axis_1e-16_ohm_m2": 567}, "structure": {"cell": {"a": 4.455, "c": 5.495}, "sites": [["Tl", "2d", "1/3", "2/3", 0.2925], ["Se", "1a", 0, 0, 0]], "relaxed_in": "r²SCAN+rVV10", "starting_structure": "a calculated one, made by putting other elements into a structure from the Materials Project or the Crystallography Open Database and relaxing it with the learned potential PET-OMat"}, "ground_state": {"method": "r²SCAN+rVV10", "program": "dft", "energy_above_hull_meV_per_atom": 15, "magnetic_order": "none"}, "notes_on_the_results": {"notes": ["The plasma frequency is 0.62 eV in the ab plane and 0.73 along c, with a root mean square of 0.66. On their own k-mesh, these sums have 0.035 states per eV and atom at the Fermi level.", "The resistivity times λ is 567 × 10⁻¹⁶ Ω m² in the ab plane and 376 along c, with a harmonic mean of 485.", "In this method it has few carriers, whose number rests on a slight overlap of the bands, so these figures are only rough.", "The remaining notes are on the crystal's structure and ground state.", "The crystal's strongest bonds, judged by their lengths, formed layers before its relaxation, and now form a three-dimensional network.", "The crystal lies 15 meV per atom above another structure of this formula, one built by analogy with a form of Tl₂S, in space group P31m."]}, "run_times": {"this_property": ["r²SCAN+rVV10 single point with band energies, 5 runs (3 atoms, 525 k-points): from 10 s (bands at 101 k-points) to 15 s (bands at 320 k-points) on 4 vCPUs (Intel Xeon), summing to 65 s.", "r²SCAN+rVV10 single point with band energies, 2 runs (3 atoms, 525 k-points): 7 s (bands at 606 k-points) and 23 s (bands at 1,661 k-points) on 16 vCPUs.", "BoltzTraP2, band interpolation and Boltzmann transport, 4 runs (3 atoms, 2 bands): from 4 s (101 irreducible k-points) to 16 s (1,661 irreducible k-points) on 4 vCPUs (Intel Xeon), summing to 30 s.", "Together these used 14 vCPU-minutes."]}}